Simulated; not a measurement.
{"formula": "Li2Pd3Ag4", "space_group": "C2/m", "property": "Bader charges", "method": {"name": "r²SCAN, with Bader's analysis of the density", "program": "our DFT code", "known_error": "In our tests on over 100 crystals, our DFT code's and VASP's mean charges of an element differed by 0.01 e in the median, and by about 0.3 e at most, in perchlorates, where our DFT code's match a calculation with all the electrons."}, "notes": ["Sites are numbered by element in the order of the structure's list, and are given only where an element's atoms differ by 0.05 e or more.", "A Bader charge is not an oxidation state: in a salt it's usually smaller, and in an alloy it also counts how the atoms share the space.", "Our own script averages the atoms' charges, and gives any maximum of the density on a bond between two like atoms of a non-metal or metalloid to those atoms.", "Electrons between the atoms, as in an electride, count as an atom's unless the density has a maximum there."], "values": {"mean_charges_e": {"Li": 0.87, "Pd": -0.4, "Ag": -0.14}, "charges_of_unlike_sites_e": {"Pd1": -0.46, "Pd2": -0.37, "Ag1": -0.1, "Ag2": -0.17}, "mean_basin_volumes_Å3": {"Li": 3.4, "Pd": 19.4, "Ag": 18.9}}, "structure": {"cell": {"a": 8.707, "b": 4.05, "c": 8.333, "beta": 106.83}, "sites": [["Li", "4i", 0.3303, 0, 0.7703], ["Pd", "2a", 0, 0, 0], ["Pd", "4i", 0.334, 0, 0.4474], ["Ag", "4i", 0.0019, 0, 0.3328], ["Ag", "4i", 0.3342, 0, 0.1101]], "relaxed_in": "r²SCAN", "starting_structure": "a calculated one from the Alexandria database"}, "ground_state": {"method": "r²SCAN", "program": "our DFT code", "energy_above_hull_meV_per_atom": 22, "magnetic_order": "none"}, "run_times": {"this_property": ["Our DFT code, r²SCAN single point with Bader charges (9 atoms, 675 k-points): 31 s on 16 vCPUs (Intel Xeon)."]}}